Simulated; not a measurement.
{"formula": "FeCuSb", "space_group": "P4/nmm", "property": "Raman spectrum", "method": {"name": "harmonic modes at Γ, from force constants by displacements in r²SCAN", "program": "The DFT code, with our own scripts for the modes and their symmetries", "known_error": "In our tests on 8 metals, half of 23 measured Raman lines were met within 2.1%, but three were 13 to 15% off."}, "notes": ["Only a few kinds of bond are examined in naming a mode's motion, so it may also stretch others.", "The lines' areas aren't calculated.", "Scattering by magnons is left out.", "The k-points can move a metal's low modes far: in our tests a denser mesh raised one by half in one metal, and made a large imaginary one real in another.", "The values leave out spin–orbit coupling.", "The remaining notes are on the crystal's structure and ground state.", "r²SCAN puts the magnetic metals Cr, Fe and Co too low in energy beside many of their compounds, so one that has been made can seem unstable, most of all where that element is among its competing phases.", "In square sheets of Fe in tetrahedra, r²SCAN gives moments that are too large, and often a gap. Real crystals with such sheets are mostly metals, with smaller moments or, as in FeSe and LiFeAs, no magnetic order.", "r²SCAN can give a metal moments that are too large, or that the real one lacks, and can choose the wrong order."], "caution": "Some of these results are doubtful; see the notes after them.", "structure": {"origin_choice": 2, "cell": {"a": 3.874, "c": 6.372}, "sites": [["Fe", "2a", 0.75, 0.25, 0], ["Cu", "2c", 0.25, 0.25, 0.2771], ["Sb", "2c", 0.25, 0.25, 0.6965]], "relaxed_in": "r²SCAN", "starting_structure": "a calculated one from the Materials Cloud three-dimensional crystals database, as copied in the data set Massive Atomic Diversity"}, "values": {"lines_allowed_by_symmetry": 6, "strongest_line_cm-1": null, "strongest_line_percent_of_area": null, "strongest_line_efficiency_1e-9_per_cm_per_sr": null, "total_efficiency_1e-9_per_cm_per_sr": null, "lines": [{"frequency_cm-1": 83, "symmetry": "Eg", "kinetic_energy_and_motion": "Sb 61%, Cu 39%"}, {"frequency_cm-1": 127, "symmetry": "A1g", "kinetic_energy_and_motion": "Cu 54%, Sb 46%"}, {"frequency_cm-1": 136, "symmetry": "Eg", "kinetic_energy_and_motion": "Cu 41%, Fe 34%, Sb 25%; stretches Cu–Sb"}, {"frequency_cm-1": 172, "symmetry": "A1g", "kinetic_energy_and_motion": "Sb 54%, Cu 46%; stretches Cu–Sb"}, {"frequency_cm-1": 206, "symmetry": "Eg", "kinetic_energy_and_motion": "Fe 66%, Cu 20%; stretches Fe–Sb and Cu–Sb"}, {"frequency_cm-1": 230, "symmetry": "B1g", "kinetic_energy_and_motion": "Fe 100%; stretches Fe–Sb"}], "optical_modes_by_where_symmetry_allows_them": {"Raman": "2A1g + B1g + 3Eg", "infrared": "2A2u + 2Eu"}}, "ground_state": {"method": "r²SCAN", "program": "dft", "energy_above_hull_meV_per_atom": 45, "magnetic_order": "ferromagnetic"}, "notes_on_the_results": {"notes": ["In r²SCAN the crystal has no gap, so any laser would be in resonance.", "A separate calculation of its harmonic spectrum, by frozen waves, found no imaginary mode at its own wavevectors."]}, "run_times": {"this_property": ["r²SCAN finite-difference Γ-point phonons with their ground state (6 atoms, 968 k-points, spin-polarised): 3.6 min on 16 vCPUs (AMD EPYC)."]}}